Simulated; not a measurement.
{"formula": "Mg4Te3S", "space_group": "Pmn2_1", "property": "point defect", "of": {"defect": "interstitial S"}, "method": {"name": "DD-RSH-CAM supercell at one k-point, with the atoms held where r²SCAN+rVV10 left them after a search in PBEsol, and corrected for its size", "program": "VASP 6.6.1, with our DFT code for the band gap and the permittivities, and pydefect 0.10.1 for the correction", "known_error": "This sort of defect wasn't checked systematically, but donors' levels deeper than 0.1 eV were 0.4 eV from measured ones on average, and anion vacancies' 0.2 eV."}, "notes": ["Charges from +2 to −2 were calculated, in a supercell of 48 atoms whose images lie 10.5 Å apart. There, at one mean-value k-point, away from Γ, VASP relaxed 16 defect structures with PBEsol, and then, with r²SCAN+rVV10, the best at each charge that the defect held. A relaxation stops, often at its first step in the second functional, once it is predicted to gain under 4 meV more in the first or 8 meV in the second, and that gain is counted. One that runs out of steps may have up to 50 meV left. The size correction (after Kumagai and Oba) uses a static permittivity of 7.1 to 7.6 by axis.", "Each charge's spin was chosen at a k-point that splits degenerate levels, and in PBEsol unless another came close there, so a higher one may be the true one. Only its likeliest places were calculated, so a lower one may have been missed. Only the nearest neighbours are listed, so longer bonds may be left out.", "The remaining notes are on the crystal's structure and ground state.", "The gap in r²SCAN+rVV10 is typically 20 to 30% too narrow, by our tests.", "With spin–orbit coupling a gap in r²SCAN+rVV10 is usually too narrow, so it needn't be nearer the real one than the gap without."], "caution": "The crystal's structure or ground state is in some doubt; see the notes after the results.", "structure": {"cell": {"a": 8.837, "b": 7.648, "c": 7.172}, "sites": [["Mg", "2a", 0, 0.1335, 0], ["Mg", "2a", 0, 0.8259, 0.4546], ["Mg", "4b", 0.2308, 0.6783, 0.0009], ["Te", "2a", 0, 0.1581, 0.6114], ["Te", "4b", 0.2481, 0.3301, 0.1127], ["S", "2a", 0, 0.8285, 0.1112]], "relaxed_in": "r²SCAN+rVV10", "starting_structure": "a calculated one from the Alexandria database"}, "values": {"host_band_gap_eV": 4.03, "stable_charges": [1, 0, -2], "transition_levels": [{"charges": "+1/0", "above_valence_band_eV": 0.85, "below_conduction_band_eV": 3.18}, {"charges": "0/-2", "above_valence_band_eV": 2.52, "below_conduction_band_eV": 1.51}]}, "ground_state": {"method": "r²SCAN+rVV10", "program": "our DFT code", "energy_above_hull_meV_per_atom": 28, "magnetic_order": "none"}, "notes_on_the_results": {"notes": ["VASP then ran DD-RSH-CAM on five of the defect's structures and on the perfect cell, with the atoms held. Those are the states that were stable in r²SCAN or might become so, and the hybrid hasn't tested any other charge. The valence-band top is the perfect cell's highest level, moved by r²SCAN's step from its k-point to the true top, and the gap of 4.0 eV is DD-RSH-CAM's by our DFT code. These values leave out spin–orbit coupling, which narrows the ground state's gap by 0.18 eV. DD-RSH-CAM's share of exact exchange falls from 100% at short range to 21% at long range, which is the inverse of the crystal's electronic permittivity, and is half way between at 0.4 Å.", "As the Fermi level rises through the gap, the defect's charge goes from +1 to 0, then −2. (+1/0) lies 0.85 eV above the valence-band top and 3.18 eV below the conduction-band bottom. (0/−2) lies 2.52 eV above the valence-band top and 1.51 eV below the conduction-band bottom. It takes more than one electron at once (negative U), and there the charge −1 lies 0.41 eV higher.", "Counting from the valence-band top, the study from r²SCAN+rVV10's energies, in HSE06's gap of 3.3 eV, has (+1/0) at 0.66 eV; (0/−1) at 2.05 eV; (−1/−2) at 2.11 eV. That puts (+1/0) 2.68 eV, (0/−1) 1.29 eV and (−1/−2) 1.22 eV below HSE06's conduction-band bottom. That study's energy at a charge of −1 isn't plain r²SCAN's, whose self-interaction tends to spread a carrier. The trapped hole's energy is taken from its orbital, as calculated in the same structure without that carrier.", "At a charge of −2, it has 5 Mg at 2.49 to 2.60 Å. At a charge of 0, it has 3 Mg at 2.42 to 2.89 Å and 1 Te at 2.47 Å, and one Te atom has moved 1.1 Å away from it. At a charge of +1, with one unpaired electron and 61% of the atoms' spin on one Te, it has 3 Mg at 2.51 to 2.68 Å and 1 Te at 2.52 Å, and one Te atom has moved 1.8 Å away from it.", "With self-interaction taken out, the study in r²SCAN traps a hole 2.11 eV from the valence-band top, at a charge of −1. Methods can differ by half an eV or more on such a carrier, even on one structure.", "The remaining notes are on the crystal's structure and ground state.", "Learned potentials relaxed some other structures of this formula and put them higher, and DFT didn't calculate them, so one may still be lower."]}, "run_times": {"this_property": ["Our DFT code, r²SCAN DFPT permittivity and Born charges with their ground state (16 atoms, 24 k-points, further k-points of its own for the field's response): 40 s on 16 vCPUs (AMD EPYC).", "Our DFT code, RPA@r²SCAN dielectric matrix at one q-point with its ground state (16 atoms, 2 k-points, 2,022 empty bands, 150 eV screening cutoff): 2.1 min on 16 vCPUs (AMD EPYC).", "Our DFT code, DD-RSH-CAM single point (16 atoms, 3×3×3 k-mesh): 2.4 min on 16 vCPUs (AMD EPYC).", "Our DFT code, DD-RSH-CAM's screened stand-in single point with band energies (16 atoms, 3×3×3 k-mesh, bands at 3 k-points): 4.2 min on 16 vCPUs (AMD EPYC).", "Our DFT code, r²SCAN single point, 2 runs (16 atoms): 15 s (24 k-points) and 38 s (96 k-points) on 4 vCPUs (AMD EPYC).", "Our DFT code, r²SCAN single point with band energies (16 atoms, 24 k-points, bands at 57 k-points): 16 s on 16 vCPUs (AMD EPYC).", "Our DFT code, r²SCAN single point with band energies, 2 runs (16 atoms): 25 s (24 k-points, bands at 11 k-points) and 28 s (54 k-points, bands at 4 k-points) on 4 vCPUs (AMD EPYC).", "Our DFT code, HSE06 single point with band energies (16 atoms, 3×3×3 k-mesh, bands at 3 k-points): 2.4 min on 16 vCPUs (AMD EPYC).", "Our DFT code, r²SCAN DFPT Γ-point phonons, permittivity and Born charges with their ground state (16 atoms, 24 k-points, further k-points of its own for the field's response): 1.7 min on 16 vCPUs (AMD EPYC).", "pydefect, finite-size charge corrections, 26 runs: 2 to 5 s each on 4 vCPUs, summing to 68 s.", "Its runs, timed or not, include those on the perfect crystal, and the semilocal search for the defect's structures."]}}